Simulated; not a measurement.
{"property": "XPS core-level shifts at a defect", "host": "wurtzite ZnO", "formula": "ZnO", "space_group": "P6_3mc", "defect": "S on a site of O next to a vacancy of Zn", "symbol": "S_O–v_Zn(-2)", "charge": -2, "series": ["Core-level shifts of S in wurtzite ZnO", "Core-level shifts of the host's atoms around a guest on a site of O next to a vacancy of Zn in wurtzite ZnO"], "method": "Every value is calculated by DFT, and not measured, in the plane-wave PAW program VASP 6.6.1. The cell has 140 sites, on a lattice from r²SCAN in our DFT code, with one mean-value k-point, a cutoff of 410 eV, a finer grid for the density than usual and the PAW files O, S_GW and Zn. The start is the lowest state of this charge in an earlier search of many sites, shapes and spins, in r²SCAN and HSE06. Its relaxation is in the meta-GGA r²SCAN, as a closed shell. That state's bonds, charges and core levels are used to choose at most three atoms, within 5.5 Å of the defect. On that structure, r²SCAN, the screened hybrid HSE06 and the GGA PBEsol give each one's binding energy as the difference of two total energies (ΔSCF), without and with a whole core hole. Its electron leaves the cell, the valence electrons relax, and the atoms and the other core electrons are held. The hole has no spin, and there is no spin–orbit coupling. Such an energy holds a constant of the PAW file, so only its shift is given, from a reference in the same supercell. Our own code aligns each cell with the perfect one by its far atoms' core levels, and takes out the potential of a charged defect's images, as Kumagai and Oba's point charges (Phys. Rev. B 89, 195205) in the crystal's calculated static permittivity. Bader charges are from critic2, with the smooth valence density summed in the whole density's basins, so they can differ from all-electron ones. The warm-ups start from neutral atoms' density, which in a charged cell draws a harmless warning from VASP's mixer (BRMIX).", "definitions": "A positive shift is to a higher binding energy. It's that between two peaks of one sample, with one Fermi level, in the limit of few defects. A defect that moves the Fermi level also moves all the peaks together, which isn't counted. A charged defect's own potential is counted, with no screening by free carriers or by a nearby defect of the other sign. The initial-state part is from the Kohn–Sham core level in the ground state, and the screening part is the rest, which is negative where the electrons screen the hole better than at the reference. The final state is the one that an SCF with a closed shell reached, and there are no satellites, widths or intensities. Few atoms lie beside a dilute defect, so a shift doesn't show that its peak could be seen. A small v is a vacancy.", "lab_check": "This method missed its lab check, whose mark was a mean miss of 25%. On 36 shifts of a host's atom with one or two known bonds changed, r²SCAN's mean miss was 0.63 eV, or 56% of the measured shifts' mean size (59% in HSE06 and 52% in PBEsol). Of the 34 that were measured at 0.3 eV or more, it gave 33 the right sign and 1 almost no shift, but it gave the smaller shift of Si–H in silicon the wrong sign. All are lines of O, C, Si, Ge or As, so no metal's line was checked, and none was measured at a lone defect in a bulk crystal. They are of the same bond at a surface, at an interface or in a film, where its strain, screening and charge differ. Our shift was too large in 13 of the 14 where our defect was charged (mostly O–H), and too small in 15 of the 22 where it was neutral. On 6 shifts between two forms of a guest, mostly in heavily doped or implanted samples, r²SCAN's mean miss was 2.55 eV (89%), with every sign right. Most of that miss is from two shifts in SiO₂ between forms of opposite charge, which it made about 2.5 times too large.", "known_error": "In our tests in r²SCAN, a cell about twice as large moved 35 shifts at 16 charged defects by a mean 0.02 eV (1.5% of their mean size) and at most 0.08, and 12 shifts at 6 neutral ones by a mean 0.04 eV (6%) and at most 0.15, at a deep defect in silicon. A cutoff of 600 eV with harder PAW files for the light elements moved 20 shifts by a mean 0.01 eV (0.7%). Like atoms' core levels in the perfect cells differ by up to 0.04 eV, and mostly by under 0.01, so a shift of under 0.1 eV means little. Searching 61 defects again, with three times the random moves, found a lower state at 7 of their 183 stable charges (4%).", "notes": ["In our tests on a few gas molecules, the frozen core of this PAW file for S made S 2p shifts about 6% larger than all-electron ΔSCF's in PySCF."], "lines": [{"line": "S 2p", "atom": "S1", "which": "the defect's own S", "neighbours_in_r²SCAN": "3 Zn at 2.24 to 2.25 Å", "Bader_charge_in_r²SCAN_e": -0.9, "against": "the line of S_O(0) in the same crystal", "shift_eV": {"r²SCAN": -1.3, "HSE06": -1.34, "PBEsol": -1.23}, "agreement_between_methods": "The three methods agree on the sign. They span 0.11 eV, or 9% of their mean size.", "parts_in_r²SCAN_eV": {"initial_state": -1.19, "screening": -0.11}, "alignment_and_images_included_in_r²SCAN_eV": -0.77, "reference_sites_in_r²SCAN": [{"neighbours": "4 Zn at 2.24 to 2.25 Å", "Bader_charge_e": -0.98}]}, {"line": "Zn 2p", "atom": "Zn3", "which": "the Zn whose bonds the defect changes most, or one of several such, which is on or near a site of its own, 2.2 Å from the nearest part of the defect", "neighbours_in_r²SCAN": "3 O at 1.98 to 1.99 Å and 1 S at 2.24 Å", "Bader_charge_in_r²SCAN_e": 1.15, "against": "the line of Zn in the perfect crystal", "shift_eV": {"r²SCAN": -0.68, "HSE06": -0.73, "PBEsol": -0.65}, "agreement_between_methods": "The three methods agree on the sign. They span 0.08 eV, or 12% of their mean size.", "parts_in_r²SCAN_eV": {"initial_state": -0.34, "screening": -0.34}, "alignment_and_images_included_in_r²SCAN_eV": -0.66, "reference_sites_in_r²SCAN": [{"neighbours": "4 O at 1.97 to 1.98 Å", "Bader_charge_e": 1.27}]}, {"line": "O 1s", "atom": "O6", "which": "the O whose bonds the defect changes most, or one of several such, which is on or near a site of its own, 2.3 Å from the nearest part of the defect", "neighbours_in_r²SCAN": "3 Zn at 1.88 to 1.89 Å", "Bader_charge_in_r²SCAN_e": -1.25, "against": "the line of O in the perfect crystal", "shift_eV": {"r²SCAN": -1.86, "HSE06": -1.94, "PBEsol": -1.77}, "agreement_between_methods": "The three methods agree on the sign. They span 0.17 eV, or 9% of their mean size.", "parts_in_r²SCAN_eV": {"initial_state": -1.91, "screening": 0.05}, "alignment_and_images_included_in_r²SCAN_eV": -0.66, "reference_sites_in_r²SCAN": [{"neighbours": "4 Zn at 1.97 to 1.98 Å", "Bader_charge_e": -1.27}]}], "structure_in_r²SCAN": {"shape": "One S lies 0.51 Å from a 4-fold site of O, with 3 Zn at 2.24 to 2.25 Å. A 4-fold site of Zn is empty, 1.46 Å from the S.", "largest_force_eV_per_Å": 0.03, "triplet_above_the_closed_shell_at_this_structure_and_k_point_eV": 1.87, "nearest_and_most_shifted_atoms": {"columns": "atom, x, y and z (Å from the defect's middle), Bader charge (e), and initial-state shift (eV; O 1s, S 2p and Zn 2p) from its own site in the perfect crystal, or for one of the defect's own atoms from its reference", "rows": ["S1 0.000 0.699 -0.213 -0.90 -1.19", "Zn2 1.673 2.103 0.265 +1.15 -0.34", "Zn3 -1.673 2.104 0.268 +1.15 -0.34", "Zn4 0.000 1.107 -2.424 +1.16 -0.31", "O5 1.864 -1.805 -0.517 -1.25 -1.90", "O6 -1.864 -1.806 -0.519 -1.25 -1.91", "O7 0.002 -0.699 2.758 -1.27 -1.73", "Zn8 0.003 1.203 2.768 +1.28 -0.91", "Zn9 1.578 -1.626 -2.371 +1.27 -0.92", "Zn10 -1.576 -1.626 -2.373 +1.27 -0.93", "Zn11 -3.189 -0.681 0.202 +1.27 -0.96", "Zn12 3.190 -0.682 0.200 +1.27 -0.95", "Zn13 -1.635 -1.648 2.791 +1.27 -0.87", "Zn14 1.637 -1.649 2.790 +1.27 -0.87", "Zn15 1.603 -3.511 0.215 +1.27 -0.92", "Zn16 -1.602 -3.511 0.215 +1.27 -0.92", "O17 0.001 1.255 4.822 -1.28 -0.96"]}, "references": {"S_O(0)": "One S lies on a 4-fold site of O, with 4 Zn at 2.24 to 2.25 Å."}, "primitive_cell_Å": ["3.2354 0.0000 0.0000", "-1.6177 2.8020 0.0000", "0.0000 0.0000 5.2115"], "supercell_matrix": [[2, 4, -1], [1, -3, -1], [-4, -3, -1]], "nearest_image_Å": 12.4}, "run_times": ["r²SCAN relaxation in VASP, with core levels and a triplet's single point, 2 runs (139 to 140 atoms): 526 to 583 s each on 16 vCPUs (AMD EPYC).", "r²SCAN relaxation of the perfect cell in VASP, with core levels (140 atoms): 606 s on 16 vCPUs (AMD EPYC).", "r²SCAN single point in VASP, and its Bader charges in critic2, 3 runs (139 to 140 atoms): 399 to 575 s each on 16 vCPUs (AMD EPYC, Intel Xeon).", "r²SCAN single points without a core hole and with each, in VASP, from a semilocal warm-up, 4 runs (139 to 140 atoms): 648 to 1,808 s each on 16 vCPUs (AMD EPYC).", "HSE06 single point without a core hole, in VASP, from a semilocal warm-up, 3 runs (139 to 140 atoms): 999 to 1,536 s each on 16 vCPUs (AMD EPYC, Intel Xeon).", "HSE06 single point with a core hole, in VASP, from a semilocal warm-up, 6 runs (139 to 140 atoms): 1,057 to 1,996 s each on 16 vCPUs (AMD EPYC, Intel Xeon).", "PBEsol single points without a core hole and with each, in VASP, from a semilocal warm-up, 4 runs (139 to 140 atoms): 512 to 883 s each on 16 vCPUs (AMD EPYC).", "PBEsol single point without a core hole, in VASP, from a semilocal warm-up (140 atoms): 241 s on 16 vCPUs (AMD EPYC)."]}